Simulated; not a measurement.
{"film": "amorphous SiO₂", "guest": "Pd", "method": "Plane-wave PAW DFT in our DFT code, at Γ, in fixed periodic cells with one added atom of the guest. Many starts were proposed by a learned potential, and r²SCAN found every structure here, with a cutoff of 330 eV, coarse grids and a held total spin. Energies are single points at those structures, with a free spin and the program's search for lower electronic states, in r²SCAN, r²SCAN+rVV10 and PBEsol at 570 eV, and in HSE06 and DD-PBE0 at 510 eV. (The cutoffs are smooth, and the program's warnings quote their upper ends, 10% higher.) Another method may prefer another site, spin or path than r²SCAN's. DD-PBE0 is PBE0 with 1/ε∞ of exact exchange, here 0.47. A full shell with a wide gap was tested for a magnetic state only in r²SCAN. There is no spin–orbit coupling, and no thermal or zero-point term. A cell's highest filled and lowest empty Kohn–Sham levels are given where they lie at the guest, shifted for its images, which can put them outside the gap.", "cells": "The film is modelled by 6 periodic cells, with no surface, which were chosen from 12 for a low energy, a wide gap and few dangling bonds. First the learned potential PET-MAD-S 1.6 quenched them from the melt at a median rate of about 80 K/ps, with springs to keep hot anions from pairing. r²SCAN, in an earlier build of our DFT code, then aged each by keeping whichever of over 100 local disturbances lowered it, and r²SCAN+rVV10 relaxed it to zero stress. This record uses 4 of them.", "check_against_measurements": "We found no measured energy of solution or charge level to check these against. Ten ions' bonds in silica, two silicate glasses and As₂Se₃ were a mean of 3.7% from those in X-ray absorption, and mostly too long, which missed our mark of 3%. The measured ions have compensating charges nearby, which these lack, and six are in a glass of another composition.", "known_errors": "Cells scatter by a median 0.14 eV, and in 10 trials another seed's first search moved the stablest energy by a mean of 0.15 eV (each about 6% of a typical one), and at worst by 0.65 eV. In cells four times as large, 9 energies at charge +1 moved by a mean of 0.02 eV (about 1%), 16 at +2 by 0.10 eV (2%), and 10 at higher charges by 0.25 eV (5%), and at worst by 0.53 eV. About a tenth of charged sites have a potential that is centred away from the guest, and can be further off. VASP's r²SCAN, at the same structures, differed from 21 energies of solution by a mean of 0.04 eV (1.5%). A search twice as hard found a site over 0.1 eV lower for 16 of 81 charges, and ended that much higher for 3. Real films have rarer and deeper sites, and other defects, than a few small cells do, and their density may differ.", "film_alone": {"atoms_in_a_cell": {"O": 72, "Si": 36}, "density_g_per_cm3": 2.24, "r²SCAN_permittivity_at_Γ_as_a_median_of_three_cells": {"static": 3.82, "optical": 2.14}, "gap_at_Γ_eV": {"r²SCAN": 6.39, "r²SCAN+rVV10": 6.27, "PBEsol": 5.66, "HSE06": 7.5, "DD-PBE0": 10.58}}, "definitions": "An energy of solution is that of moving one atom from its own crystal (fcc Pd, relaxed in each semilocal method on a dense mesh), or from the vacuum, to the lowest site found in a cell. Any electrons go to or from the middle of that method's gap. A real contact sets another Fermi level, and each eV higher adds the charge × 1 eV, so a negative energy needn't mean that the metal dissolves. A charge is the whole cell's, and needn't be the guest's oxidation state. Its images are corrected by Kumagai and Oba's scheme. Charges from −1 to +2 were tried. A learned potential relaxed over 100 starts in a cell, in its voids and its bonds, and at each charge r²SCAN relaxed the lowest few and some others. The guest replaces no atom, so a slow reaction with the film could end lower. A charge has values only if r²SCAN leaves no loose electron, hole or spin in the film in at least half of the cells, though the film's own bonds may take up or give a pair of electrons. A level under 0 or over the gap lies in a band. Two of the film's atoms count as bonded up to 0.33 Å over their covalent radii's sum, unless both are Si, Ge, B or P and they share two or more N, O or C neighbours. A bond is listed as broken or made only if their distance also changes by over 0.5 Å, and a metal's contacts with metals, Si or Ge aren't listed.", "stablest_charge_at_mid-gap": {"r²SCAN": "0", "r²SCAN+rVV10": "0", "PBEsol": "0", "HSE06": "+1", "DD-PBE0": "+1"}, "its_mean_energy_of_solution_eV": {"from_its_crystal": {"r²SCAN": 2.77, "r²SCAN+rVV10": 2.78, "PBEsol": 2.93}, "from_the_free_atom": {"r²SCAN": -1.33, "r²SCAN+rVV10": -1.66, "PBEsol": -1.51, "HSE06": -0.81, "DD-PBE0": -1.36}}, "references'_moments_μB": {"an_atom_of_its_crystal": {"r²SCAN": 0.4, "r²SCAN+rVV10": 0.4, "PBEsol": 0.2}}, "mean_charge_levels_over_the_valence_edge_eV": {"r²SCAN": {"+2/+1": 0.05, "+1/0": 3.03, "0/−1": 5.11}, "r²SCAN+rVV10": {"+2/+1": 0.06, "+1/0": 3.03, "0/−1": 5.1}, "PBEsol": {"+2/+1": 0.31, "+1/0": 2.29, "0/−1": 4.78}, "HSE06": {"+2/+1": 0.73, "+1/0": 4.03, "0/−1": 6.09}, "DD-PBE0": {"+2/+1": 2.21, "+1/0": 6.38, "0/−1": 8.13}}, "methods_agree_on": {"the_stablest_charge": false, "the_sign_from_its_crystal": true, "the_sign_from_the_free_atom": true}, "by_charge": {"−1": {"mean_from_its_crystal_eV": {"r²SCAN": 4.69, "r²SCAN+rVV10": 4.75, "PBEsol": 4.87}, "mean_from_the_free_atom_eV": {"r²SCAN": 0.59, "r²SCAN+rVV10": 0.31, "PBEsol": 0.43, "HSE06": 1.81, "DD-PBE0": 2.58}, "r²SCAN_lowest_sites": {"cell 1": {"from_its_crystal_eV": 4.9, "charge_correction_in_that_eV": 0.42, "film's_bonds_changed": {"broken": {"Si–O": 1}}, "neighbours_Å": "O 2.09, Si 2.21", "guest's_Bader_charge_e": -0.36, "cell's_moment_μB": 1.0, "guest's_Hirshfeld_moment_μB": 0.59, "highest_filled_level": {"over_the_film's_valence_edge_eV": 4.7, "share_on_the_guest": 0.53}, "lowest_empty_level": {"over_the_film's_valence_edge_eV": 5.99, "share_on_the_guest": 0.57}, "atoms_within_3.6_Å_of_the_guest_xyz": "O 1.68 1.23 -0.20; Si -0.46 -0.62 2.08; Si 1.40 2.47 0.73; O -0.48 1.84 -2.34; O -1.58 -0.59 -2.66; O -1.84 -1.56 2.07; O 0.83 -1.39 2.77; O -0.07 3.17 0.56; Si -1.84 1.00 -2.52; O -2.79 1.32 -1.28; O -0.86 0.39 3.35; O -3.35 0.45 1.13; O 1.57 2.25 2.32"}, "cell 2": {"from_its_crystal_eV": 4.69, "charge_correction_in_that_eV": 0.4, "film's_bonds_changed": {"broken": {"Si–O": 1}}, "neighbours_Å": "O 2.15, Si 2.21", "guest's_Bader_charge_e": -0.35, "cell's_moment_μB": 1.0, "guest's_Hirshfeld_moment_μB": 0.58, "highest_filled_level": {"over_the_film's_valence_edge_eV": 5.26, "share_on_the_guest": 0.51}, "lowest_empty_level": {"over_the_film's_valence_edge_eV": 6.46, "share_on_the_guest": 0.52}, "atoms_within_3.6_Å_of_the_guest_xyz": "O -0.88 -0.45 -1.91; Si -1.50 1.58 -0.31; O 2.25 -0.29 -1.40; Si 2.26 1.31 -1.68; O -0.75 -2.55 1.68; O 2.25 2.21 -0.34; O 1.44 -0.44 2.82; Si -0.87 -1.90 -2.46; O -1.95 2.36 1.12; O -1.07 2.74 -1.45; O -3.00 1.09 -0.81; O -0.67 1.17 3.15; O 1.13 1.82 -2.71; O -2.95 -1.91 0.34; O 0.56 -2.66 -2.36"}, "cell 3": {"from_its_crystal_eV": 4.77, "charge_correction_in_that_eV": 0.42, "film's_bonds_changed": {"broken": {"Si–O": 1}}, "neighbours_Å": "O 2.07, Si 2.20", "guest's_Bader_charge_e": -0.38, "cell's_moment_μB": 1.0, "guest's_Hirshfeld_moment_μB": 0.63, "highest_filled_level": {"over_the_film's_valence_edge_eV": 4.77, "share_on_the_guest": 0.57}, "lowest_empty_level": {"over_the_film's_valence_edge_eV": 6.16, "share_on_the_guest": 0.6}, "atoms_within_3.6_Å_of_the_guest_xyz": "O -0.05 0.63 -1.97; Si -2.00 -0.78 0.44; Si -1.27 1.53 -2.35; O -2.78 -1.38 -0.92; O -3.15 0.30 1.05; O -2.14 -2.09 1.48; O -1.69 2.70 -1.26; O 3.29 0.75 0.95"}, "cell 4": {"from_its_crystal_eV": 4.39, "charge_correction_in_that_eV": 0.41, "film's_bonds_changed": {"broken": {"Si–O": 1}}, "neighbours_Å": "O 2.14, Si 2.19, O 2.34", "guest's_Bader_charge_e": -0.4, "cell's_moment_μB": 1.0, "guest's_Hirshfeld_moment_μB": 0.59, "highest_filled_level": {"over_the_film's_valence_edge_eV": 4.77, "share_on_the_guest": 0.53}, "lowest_empty_level": {"over_the_film's_valence_edge_eV": 6.07, "share_on_the_guest": 0.56}, "atoms_within_3.6_Å_of_the_guest_xyz": "O -1.32 -1.56 -0.63; Si -0.13 1.52 -1.57; O 0.78 -1.19 1.86; Si -0.64 -2.19 -1.89; Si 2.26 -0.52 2.07; O -0.60 2.99 -1.02; O 1.98 1.05 2.31; O 1.31 1.93 -2.29; O 0.95 -2.61 -1.77; O -1.17 1.20 -2.86; Si -0.36 -1.40 2.99; O 3.20 -0.94 0.83; O -1.78 -1.83 2.41; O -3.32 0.00 1.25; O -0.53 -1.31 -3.28"}}}, "0": {"mean_from_its_crystal_eV": {"r²SCAN": 2.77, "r²SCAN+rVV10": 2.78, "PBEsol": 2.93}, "mean_from_the_free_atom_eV": {"r²SCAN": -1.33, "r²SCAN+rVV10": -1.66, "PBEsol": -1.51, "HSE06": -0.52, "DD-PBE0": -0.27}, "r²SCAN_lowest_sites": {"cell 1": {"from_its_crystal_eV": 2.78, "film's_bonds_changed": "none", "neighbours_Å": "O 2.05, O 2.17, Si 2.31", "guest's_Bader_charge_e": -0.01, "cell's_moment_μB": 0, "highest_filled_level": {"over_the_film's_valence_edge_eV": 2.61, "share_on_the_guest": 0.82}, "lowest_empty_level": {"over_the_film's_valence_edge_eV": 5.9, "share_on_the_guest": 0.32}, "atoms_within_3.6_Å_of_the_guest_xyz": "O -0.95 0.35 1.78; O 0.80 0.35 -1.99; Si 0.23 1.70 1.54; O -1.41 1.75 -1.91; Si 0.12 1.81 -2.39; O 1.57 2.41 0.88; O -2.32 -0.79 -2.07; Si -1.20 -0.73 2.98; O 2.57 -1.50 -1.45; O -0.85 2.90 1.38; Si 1.98 -0.59 -2.64; Si -2.71 0.78 -1.93; O 1.02 2.93 -1.67; O 0.73 1.61 3.08"}, "cell 2": {"from_its_crystal_eV": 2.79, "film's_bonds_changed": "none", "neighbours_Å": "O 2.18, O 2.23, Si 2.39", "guest's_Bader_charge_e": 0.05, "cell's_moment_μB": 0, "highest_filled_level": {"over_the_film's_valence_edge_eV": 3.25, "share_on_the_guest": 0.85}, "atoms_within_3.6_Å_of_the_guest_xyz": "O -1.53 -1.54 0.09; O 1.11 1.65 1.01; Si -0.81 -1.55 1.63; O -0.96 -0.29 2.72; O 1.35 0.79 -2.61; O 0.55 -2.42 1.75; Si 0.03 2.89 1.15; O 1.08 -2.72 -1.44; O -0.38 -1.20 -3.01; O -0.64 3.18 -0.30; Si 2.27 1.28 2.11; O 2.33 -0.29 2.46; O -0.99 2.40 2.30; O 3.29 -0.26 -1.18"}, "cell 3": {"from_its_crystal_eV": 2.76, "film's_bonds_changed": "none", "neighbours_Å": "O 2.09, O 2.25, Si 2.33", "guest's_Bader_charge_e": 0.03, "cell's_moment_μB": 0, "highest_filled_level": {"over_the_film's_valence_edge_eV": 2.91, "share_on_the_guest": 0.84}, "atoms_within_3.6_Å_of_the_guest_xyz": "O -1.94 -0.63 -0.46; O 1.85 0.79 1.01; Si -1.95 -0.22 1.25; O -1.19 0.46 2.57; O 0.73 2.95 0.11; O -0.75 1.17 -2.80; Si 2.06 2.39 0.80; Si 2.39 -0.19 2.23; O 2.42 -1.65 1.56; O -2.33 -1.73 1.82; O 0.05 -2.74 2.08; O -3.27 0.74 1.16; Si -3.05 -1.06 -1.56"}, "cell 4": {"from_its_crystal_eV": 2.75, "film's_bonds_changed": "none", "neighbours_Å": "O 2.19, Si 2.24, O 2.29", "guest's_Bader_charge_e": -0.0, "cell's_moment_μB": 0, "highest_filled_level": {"over_the_film's_valence_edge_eV": 2.59, "share_on_the_guest": 0.86}, "lowest_empty_level": {"over_the_film's_valence_edge_eV": 5.5, "share_on_the_guest": 0.4}, "atoms_within_3.6_Å_of_the_guest_xyz": "O -1.43 -1.35 0.96; Si -1.63 -1.30 -0.81; O 0.70 0.84 -2.01; O 2.10 -1.72 0.32; O -1.37 -0.72 -2.40; O 1.18 2.79 -0.42; Si 0.54 2.46 -1.86; Si -0.20 0.05 -3.16; O -1.26 -2.87 -1.04; O -1.06 2.75 -1.83; O -3.23 -1.08 -0.83"}}}, "+1": {"mean_from_its_crystal_eV": {"r²SCAN": 2.94, "r²SCAN+rVV10": 2.89, "PBEsol": 3.47}, "mean_from_the_free_atom_eV": {"r²SCAN": -1.16, "r²SCAN+rVV10": -1.56, "PBEsol": -0.97, "HSE06": -0.81, "DD-PBE0": -1.36}, "r²SCAN_lowest_sites": {"cell 1": {"from_its_crystal_eV": 2.99, "charge_correction_in_that_eV": 0.39, "film's_bonds_changed": "none", "neighbours_Å": "O 2.20, O 2.21, O 2.64", "guest's_Bader_charge_e": 0.7, "cell's_moment_μB": 1.0, "guest's_Hirshfeld_moment_μB": 0.85, "highest_filled_level": {"over_the_film's_valence_edge_eV": 0.8, "share_on_the_guest": 0.91}, "lowest_empty_level": {"over_the_film's_valence_edge_eV": 2.19, "share_on_the_guest": 0.82}, "atoms_within_3.6_Å_of_the_guest_xyz": "O 2.11 0.46 0.42; O -1.92 -1.03 -0.36; O 0.10 2.27 -1.35; O 0.88 0.34 2.69; O -0.08 -2.86 0.08; Si -1.33 -2.46 -0.88; Si 2.33 0.15 2.03; O 2.10 0.83 -2.13; O -1.72 0.21 2.64; Si 0.78 1.60 -2.69; O -0.41 0.64 -3.21; Si 3.06 1.00 -0.83; Si -3.31 -0.14 -0.68; O -0.75 -2.31 -2.38; O -2.79 0.84 -1.83"}, "cell 2": {"from_its_crystal_eV": 2.95, "charge_correction_in_that_eV": 0.38, "film's_bonds_changed": "none", "neighbours_Å": "O 2.36, O 2.36, O 2.38, O 2.44", "guest's_Bader_charge_e": 0.7, "cell's_moment_μB": 1.0, "guest's_Hirshfeld_moment_μB": 0.85, "highest_filled_level": {"over_the_film's_valence_edge_eV": 0.97, "share_on_the_guest": 0.92}, "lowest_empty_level": {"over_the_film's_valence_edge_eV": 2.38, "share_on_the_guest": 0.82}, "atoms_within_3.6_Å_of_the_guest_xyz": "O -1.52 -1.54 0.94; O 1.31 0.74 -1.82; O -0.39 -1.16 -2.04; O 0.92 1.49 1.70; Si 0.43 -0.08 -2.96; O 1.12 -2.77 -0.69; O -0.77 3.08 0.41; Si -0.14 -2.75 -1.69; Si -1.02 -1.79 2.50; O 3.28 -0.39 -0.50; Si -0.10 2.79 1.87; Si 2.96 0.73 -1.60; O -1.03 -0.37 3.29; Si -2.48 -2.52 -0.02; O 0.41 -2.51 2.52"}, "cell 3": {"from_its_crystal_eV": 2.84, "charge_correction_in_that_eV": 0.39, "film's_bonds_changed": "none", "neighbours_Å": "O 2.15, O 2.17, O 2.35", "guest's_Bader_charge_e": 0.68, "cell's_moment_μB": 1.0, "guest's_Hirshfeld_moment_μB": 0.84, "highest_filled_level": {"over_the_film's_valence_edge_eV": 0.96, "share_on_the_guest": 0.94}, "lowest_empty_level": {"over_the_film's_valence_edge_eV": 2.57, "share_on_the_guest": 0.8}, "atoms_within_3.6_Å_of_the_guest_xyz": "O 1.28 1.72 0.23; O -1.40 -1.63 0.28; O -0.20 0.34 -2.32; O 2.39 -0.13 1.60; O -0.50 -0.77 2.76; Si -1.73 -1.42 1.92; Si 2.56 1.41 1.21; Si 0.97 2.97 -0.79; Si -2.52 -2.02 -0.90; O -2.23 -1.19 -2.21; Si 1.14 1.03 -3.00; O -0.62 3.24 -0.70; O -2.91 -0.36 1.86; Si -1.51 -0.18 -3.21; O 1.48 2.38 -2.21"}, "cell 4": {"from_its_crystal_eV": 2.97, "charge_correction_in_that_eV": 0.38, "film's_bonds_changed": "none", "neighbours_Å": "O 2.19, O 2.21, O 2.49", "guest's_Bader_charge_e": 0.69, "cell's_moment_μB": 1.0, "guest's_Hirshfeld_moment_μB": 0.85, "highest_filled_level": {"over_the_film's_valence_edge_eV": 0.86, "share_on_the_guest": 0.9}, "lowest_empty_level": {"over_the_film's_valence_edge_eV": 2.27, "share_on_the_guest": 0.82}, "atoms_within_3.6_Å_of_the_guest_xyz": "O -0.68 1.05 1.79; O 0.57 -1.19 -1.77; O 0.47 -2.41 0.42; O -2.40 -0.92 0.73; Si 1.17 -2.56 -1.06; Si -1.75 2.19 1.22; O -0.11 1.00 -2.90; O -1.03 2.90 -0.02; O -2.83 0.04 -1.61; Si 0.04 -0.57 -3.21; O 1.16 2.78 -1.32; Si -3.32 0.14 -0.08; Si 0.09 0.92 3.27; O -3.09 1.57 0.59"}}}, "+2": {"mean_from_its_crystal_eV": {"r²SCAN": 6.09, "r²SCAN+rVV10": 5.96, "PBEsol": 5.99}, "mean_from_the_free_atom_eV": {"r²SCAN": 1.99, "r²SCAN+rVV10": 1.51, "PBEsol": 1.55, "HSE06": 2.22, "DD-PBE0": 1.72}, "r²SCAN_lowest_sites": {"cell 1": {"from_its_crystal_eV": 6.26, "charge_correction_in_that_eV": 1.61, "film's_bonds_changed": "none", "neighbours_Å": "O 2.02, O 2.05, O 2.09, O 2.12", "guest's_Bader_charge_e": 0.98, "cell's_moment_μB": 0, "lowest_empty_level": {"over_the_film's_valence_edge_eV": 0.07, "share_on_the_guest": 0.59}, "atoms_within_3.6_Å_of_the_guest_xyz": "O 0.49 -0.38 1.92; O -0.12 -1.87 -0.83; O -0.41 0.28 -2.03; O -0.33 1.78 1.09; Si -0.37 -1.34 -2.41; O -2.60 -0.91 -0.53; Si -0.12 1.06 2.60; Si -1.69 2.45 0.32; Si 1.28 -1.89 2.05; O -1.11 2.63 -1.18; Si -1.38 1.62 -2.42; Si -0.54 -3.23 0.12; O -2.95 1.44 0.28; O -2.16 -1.34 2.11; O 0.20 -2.97 1.52; O 2.53 -1.94 1.07; Si -2.90 -1.87 0.75; Si -3.44 0.43 -0.90"}, "cell 2": {"from_its_crystal_eV": 5.92, "charge_correction_in_that_eV": 1.53, "film's_bonds_changed": "none", "neighbours_Å": "O 2.05, O 2.06, O 2.07, O 2.10", "guest's_Bader_charge_e": 1.0, "cell's_moment_μB": 0, "lowest_empty_level": {"over_the_film's_valence_edge_eV": 0.12, "share_on_the_guest": 0.59}, "atoms_within_3.6_Å_of_the_guest_xyz": "O -1.94 -0.33 -0.57; O -1.09 -0.50 1.67; O 1.10 0.58 -1.66; O 1.83 0.77 0.67; Si 1.87 1.75 -0.71; O 0.85 -2.16 1.60; Si -2.63 -0.37 1.00; Si -0.17 -1.49 2.66; O 0.89 2.98 -0.58; Si -2.29 -0.54 -2.23; Si 1.47 -0.33 -3.05; O -1.74 0.79 -2.97; Si 3.24 0.15 1.42; O 1.56 -1.87 -2.65"}, "cell 3": {"from_its_crystal_eV": 6.09, "charge_correction_in_that_eV": 1.57, "film's_bonds_changed": "none", "neighbours_Å": "O 2.01, O 2.03, O 2.03, O 2.06", "guest's_Bader_charge_e": 0.99, "cell's_moment_μB": 0, "lowest_empty_level": {"over_the_film's_valence_edge_eV": 0.3, "share_on_the_guest": 0.58}, "atoms_within_3.6_Å_of_the_guest_xyz": "O 1.16 -1.55 -0.50; O -1.84 -0.54 -0.66; O -1.26 1.44 0.68; O 1.94 0.60 0.38; Si -2.59 0.86 -0.13; Si 2.63 -0.83 -0.14; O 0.69 2.13 2.09; Si 2.00 2.11 1.14; Si -2.07 -2.17 -1.07; Si 0.84 -2.34 -1.99; Si -0.91 2.33 2.07; O -0.77 -2.44 -2.01; O -1.96 -3.00 0.29"}, "cell 4": {"from_its_crystal_eV": 6.08, "charge_correction_in_that_eV": 1.55, "film's_bonds_changed": "none", "neighbours_Å": "O 2.07, O 2.09, O 2.10, O 2.12", "guest's_Bader_charge_e": 1.0, "cell's_moment_μB": 0, "lowest_empty_level": {"over_the_film's_valence_edge_eV": -0.1, "share_on_the_guest": 0.6}, "atoms_within_3.6_Å_of_the_guest_xyz": "O -0.49 -1.07 -1.69; O 2.04 0.39 -0.22; O -2.09 -0.07 -0.21; O 0.11 0.76 1.97; Si -2.09 -1.43 -1.24; O -1.47 2.32 0.68; Si -2.40 1.63 -0.45; Si 1.02 -0.39 2.86; Si -0.77 2.22 2.15; O 2.37 -0.75 2.06; Si 2.56 1.71 -1.17; O 0.23 -1.77 2.83; Si 3.22 0.03 0.98; O -1.85 2.11 -1.87; Si 0.49 -1.75 -2.90; O 1.78 1.68 -2.58"}}}}, "run_times": ["the guest's starting places, by geometry alone, 4 runs: 8 to 10 s each on 4 vCPUs (AMD EPYC 9755).", "relaxations with a learned potential, and not DFT, 32 runs (109 atoms): 5 to 34 s each on one shared H100.", "relaxations at each charge, in r²SCAN at the searches' cutoff, in our DFT code, 4 runs (109 atoms): 122 to 137 s each on one H100.", "single points in r²SCAN, then r²SCAN+rVV10, then PBEsol, with the search for lower states, in our DFT code, 20 runs (108 to 109 atoms): 39 to 292 s each on 8 vCPUs (AMD EPYC, AMD EPYC 9755).", "single points in HSE06, then DD-PBE0, with the search for lower states, in our DFT code, 4 runs (108 atoms): 13 to 14 s each on one H200.", "relaxations at each charge, in r²SCAN at the searches' cutoff, in our DFT code (109 atoms): 611 s on 4 vCPUs (AMD EPYC 9755).", "single points in HSE06, then DD-PBE0, with the search for lower states, in our DFT code, 7 runs (109 atoms): 689 to 1,180 s each on 16 vCPUs (AMD EPYC 9755, Intel Xeon 6975P-C).", "relaxations of the film with the guest taken out, in r²SCAN at the searches' cutoff, in our DFT code, 4 runs (108 atoms): 183 to 223 s each on 4 vCPUs (AMD EPYC 9755).", "single points in HSE06, then DD-PBE0, with the search for lower states, in our DFT code, 9 runs (109 atoms): 27 to 38 s each on one H100.", "the free atom in r²SCAN, in our DFT code (1 atoms): 465 s on 8 vCPUs (AMD EPYC).", "the free atom in r²SCAN+rVV10, in our DFT code (1 atoms): 400 s on 8 vCPUs (AMD EPYC).", "the free atom in PBEsol, in our DFT code (1 atoms): 123 s on 8 vCPUs (AMD EPYC).", "the free atom in HSE06, in our DFT code (1 atoms): 120 s on 8 vCPUs (AMD EPYC).", "the free atom in DD-PBE0, in our DFT code (1 atoms): 153 s on 8 vCPUs (AMD EPYC 9755).", "the guest's own crystal, relaxed in r²SCAN, in our DFT code (1 atoms): 10 s on 8 vCPUs (AMD EPYC).", "the guest's own crystal, relaxed in r²SCAN+rVV10, in our DFT code (1 atoms): 13 s on 8 vCPUs (AMD EPYC).", "the guest's own crystal, relaxed in PBEsol, in our DFT code (1 atoms): 11 s on 8 vCPUs (AMD EPYC)."]}